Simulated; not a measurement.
{"material": "HfRh₃ on Ge(111)", "family": "metallic compounds on silicon and germanium", "design": {"semiconductor": "Ge", "face": "(111)", "contact": "HfRh3"}, "name": "HfRh₃ on Ge(111)", "semiconductor": "Ge", "semiconductor_face": "(111)", "contact": "HfRh3", "contact_structure": "relaxed from COD 1537856", "contact_space_group": "Pm-3m", "spin": "none, so any magnetic order is left out", "terminating_element": null, "segregated_element": null, "method": "Periodic cells of alternating semiconductor and contact, each with two interfaces and its own orientation of the contact, which takes the strain. The learned potential PET-MAD chose each cell's endings and arrangement. Our DFT code then relaxed all but the semiconductor's middle in r²SCAN (PAW, 480 eV). A barrier joins r²SCAN's Fermi level to the bulk's HSE06 band edges through the electrostatic potential in that middle, with spin–orbit coupling in the valence edge. It and the interface energy are means of the cell's two interfaces. The interface energy is against the bulk semiconductor and the strained contact, whose strain energy is the learned potential's, at the chemical potentials given, which are in the middle of any range that is left free, and against the pure element for any added atoms. That with no reservoir has each cell at the potentials that favour it least, of those that the two crystals allow. A relaxation has settled once its forces are under 0.12 eV/Å and the next step promises under 0.03 eV, or once they are under 0.35 eV/Å and two steps have gained under 0.03 eV.", "check_against_measurements": {"summary": "This method failed its comparison with measurements on such contacts. Against published barriers of 12 compound contacts on Si and Ge, half of them sputtered nitrides and most with one reading, it was 0.30 eV off (root mean square). The difference between two contacts was 0.36 eV off, which is worse than the 0.26 eV of predicting none, and had the right sign in only 7 of 18 pairs that differ by 0.2 eV or more. Three of the nitrides, including the worst miss, had an amorphous layer at the interface, which the calculation lacks, but it fails without them too. SiGe and interface energies are unchecked. So these values are this method's, and aren't known to be a real contact's.", "properties": {}}, "known_limit": "In the comparison with measurements, six of the seven contacts on Ge whose electron barriers were calculated under 0.35 eV measure 0.49 to 0.60 eV. So a low calculated electron barrier on Ge, or a high one for holes, is probably not a real contact's.", "notes": ["every interface is clean and at 0 K; the search lets the outer 3 to 4 Å of each crystal mix, which for a reactive metal can take up most or all of the contact, as that may be only 11 Å thick", "the search is short and can miss the lowest arrangement, and the barriers have no image lowering or band bending", "the k-mesh is shifted to leave out the zone's centre, so states at a band's very edge aren't sampled; a negative barrier means that the Fermi level lies in the band, and its size is rough", "VASP supplied the band edges' small steps from the k-mesh to the true extrema, and the spin–orbit shift"], "caution": "Some of these results are doubtful; see the notes after them.", "electron_barrier_eV": 0.69, "hole_barrier_eV": -0.03, "hse06_band_gap_eV": 0.65, "interface_energy_J_per_m2": 0.45, "interface_energy_with_no_reservoir_J_per_m2": 0.54, "values_are": "means over the cells", "cells_without_a_result": 0, "barrier_standard_error_eV": 0.1, "barrier_standard_error_is": "from the 0.14 eV by which such a contact's cells usually scatter", "chemical_potentials_against_the_elements_eV": {"Ge": 0.0, "Hf": -1.56, "Rh": -0.52}, "cells": [{"contact_face": "(111)", "contact_strains_percent": [-4.1, -4.1], "area_angstrom2": 97.6, "formula": "Ge103Hf24Rh74", "electron_barrier_eV": 0.73, "hole_barrier_eV": -0.08, "interface_energy_J_per_m2": 0.43, "k_mesh": [4, 4, 1], "largest_force_eV_per_angstrom": 0.063, "relaxation_settled": true, "thickest_mixed_layer_angstrom": 2.5, "contact_atoms": 98, "contact_atoms_over_3.6_angstrom_from_the_semiconductors": 61, "structure_from_the_learned_potential": {"lattice_angstrom": [[-2.007, 10.427, 0.0], [-8.027, -6.951, 0.0], [-0.527, -2.491, 38.168]], "species": ["Hf", "Hf", "Hf", "Hf", "Rh", "Rh", "Rh", "Rh", "Rh", "Rh", "Rh", "Rh", "Rh", "Rh", "Rh", "Rh", "Hf", "Hf", "Hf", "Rh", "Rh", "Rh", "Rh", "Rh", "Rh", "Hf", "Rh", "Rh", "Rh", "Rh", "Rh", "Rh", "Ge", "Ge", "Ge", "Ge", "Ge", "Ge", "Ge", "Ge", "Ge", "Ge", "Ge", "Ge", "Ge", "Ge", "Ge", "Ge", "Ge", "Ge", "Ge", "Ge", "Ge", "Ge", "Ge", "Ge", "Ge", "Ge", "Ge", "Ge", "Ge", "Ge", "Ge", "Ge", "Ge", "Ge", "Ge", "Ge", "Ge", "Ge", "Ge", "Ge", "Ge", "Ge", "Ge", "Ge", "Ge", "Ge", "Ge", "Ge", "Ge", "Ge", "Ge", "Ge", "Ge", "Ge", "Ge", "Ge", "Ge", "Ge", "Ge", "Ge", "Ge", "Ge", "Ge", "Ge", "Ge", "Ge", "Ge", "Ge", "Ge", "Ge", "Ge", "Ge", "Ge", "Ge", "Ge", "Ge", "Ge", "Ge", "Ge", "Ge", "Ge", "Ge", "Ge", "Ge", "Ge", "Ge", "Ge", "Ge", "Ge", "Ge", "Ge", "Ge", "Rh", "Ge", "Ge", "Ge", "Rh", "Rh", "Ge", "Rh", "Ge", "Ge", "Ge", "Ge", "Ge", "Rh", "Ge", "Rh", "Rh", "Rh", "Ge", "Rh", "Rh", "Hf", "Rh", "Rh", "Rh", "Hf", "Hf", "Hf", "Rh", "Rh", "Hf", "Hf", "Rh", "Rh", "Hf", "Rh", "Rh", "Rh", "Rh", "Rh", "Rh", "Rh", "Hf", "Rh", "Rh", "Hf", "Hf", "Hf", "Hf", "Rh", "Rh", "Rh", "Rh", "Rh", "Rh", "Rh", "Rh", "Rh", "Rh", "Rh", "Rh", "Hf", "Hf", "Hf", "Hf", "Rh", "Rh", "Rh", "Rh", "Rh", "Rh", "Rh", "Rh", "Rh", "Rh", "Rh", "Rh"], "cartesian_positions_angstrom": [[-4.003, 2.326, -15.372], [-7.996, -1.163, -15.295], [-5.024, 7.519, -15.292], [-9.021, 4.085, -15.292], [-2.999, 9.272, -15.336], [-2.494, 6.665, -15.354], [-8.518, 1.46, -15.341], [-6.522, 3.203, -15.327], [-1.982, 4.062, -15.332], [-6.007, 0.576, -15.302], [-1.485, 1.459, -15.305], [-3.5, -0.298, -15.307], [-4.514, 4.932, -15.335], [-7.515, -3.754, -15.193], [-5.499, -2.025, -15.18], [-7.015, 5.789, -15.187], [-1.997, 0.006, -13.127], [-7.014, 1.749, -13.134], [-3.001, 5.22, -13.152], [-5.03, 3.48, -13.05], [-4.487, 0.856, -13.038], [-2.485, 2.639, -13.044], [-3.472, 7.81, -13.037], [-9.548, 2.597, -13.031], [-9.019, 0.038, -13.04], [-6.009, -3.47, -12.957], [-8.08, -5.164, -12.76], [-6.44, -0.825, -12.76], [-5.509, 6.009, -12.755], [-8.526, -2.557, -12.749], [-3.959, -1.746, -12.738], [-7.545, 4.324, -12.742], [-1.996, 8.113, -11.119], [-4.0, 2.329, -11.108], [-8.038, -0.881, -11.003], [-9.245, 3.911, -10.999], [-4.758, 7.414, -10.999], [-1.264, 3.002, -10.98], [-4.786, -0.381, -10.975], [-5.951, 4.341, -10.979], [-6.018, -3.475, -9.011], [-8.04, -0.148, -8.614], [-7.887, -6.893, -8.614], [-4.128, 7.038, -8.61], [-1.9, 3.431, -8.611], [-4.098, -0.067, -8.604], [-6.03, 3.588, -8.607], [-2.003, 8.11, -7.868], [-2.003, 1.103, -7.832], [-3.96, 4.662, -7.831], [-6.066, 1.188, -7.832], [-7.986, 4.808, -7.743], [-7.893, -2.438, -7.742], [-4.181, -2.371, -7.744], [-8.027, -2.317, -5.325], [-2.007, 8.11, -5.325], [-6.02, 1.158, -5.325], [-8.027, 4.634, -5.325], [-2.007, 1.158, -5.325], [-4.013, 4.634, -5.325], [-4.013, -2.317, -5.325], [-6.02, -1.158, -4.506], [-8.027, 2.317, -4.506], [-4.013, 2.317, -4.506], [-6.02, 5.793, -4.506], [-8.027, -4.634, -4.506], [-2.007, 5.793, -4.506], [-2.007, -1.158, -4.506], [-6.02, -1.158, -2.048], [-8.027, 2.317, -2.048], [-4.013, 2.317, -2.048], [-6.02, 5.793, -2.048], [-8.027, -4.634, -2.048], [-2.007, 5.793, -2.048], [-2.007, -1.158, -2.048], [-4.013, 0.0, -1.229], [-6.02, 3.476, -1.229], [-2.007, 3.476, -1.229], [-4.013, 6.951, -1.229], [-6.02, -3.476, -1.229], [-8.027, 0.0, -1.229], [-2.007, 10.427, -1.229], [-4.013, 0.0, 1.229], [-6.02, 3.476, 1.229], [-2.007, 3.476, 1.229], [-4.013, 6.951, 1.229], [-6.02, -3.476, 1.229], [-8.027, 0.0, 1.229], [0.0, 0.0, 1.229], [-2.007, 1.158, 2.048], [-4.013, 4.634, 2.048], [-8.027, -2.317, 2.048], [-2.007, 8.11, 2.048], [-4.013, -2.317, 2.048], [-6.02, 1.158, 2.048], [-8.027, 4.634, 2.048], [-2.007, 1.158, 4.506], [-4.013, 4.634, 4.506], [-8.027, -2.317, 4.506], [-2.007, 8.11, 4.506], [-4.013, -2.317, 4.506], [-6.02, 1.158, 4.506], [-8.027, 4.634, 4.506], [-8.027, -4.634, 5.325], [-2.007, 5.793, 5.325], [-6.02, -1.158, 5.325], [-8.027, 2.317, 5.325], [-2.007, -1.158, 5.325], [-4.013, 2.317, 5.325], [-6.02, 5.793, 5.325], [-1.997, -1.12, 7.718], [-5.944, -1.098, 7.781], [-4.002, 2.303, 7.793], [-1.933, 5.839, 7.76], [-6.046, 5.735, 7.832], [-8.046, 2.24, 7.814], [-8.18, -4.575, 7.889], [-6.075, -3.447, 8.513], [-3.987, 6.992, 8.425], [-6.044, 3.367, 8.651], [-10.038, 3.445, 8.606], [-3.884, 0.009, 8.728], [-2.221, 3.65, 8.823], [-7.944, -0.042, 8.803], [-7.052, 2.477, 10.752], [-6.348, -2.828, 10.859], [-3.583, 6.755, 10.797], [-2.642, 10.027, 10.999], [-3.091, -0.132, 11.125], [-3.095, 4.404, 11.119], [-5.312, 0.839, 11.209], [-7.349, -0.448, 11.141], [-8.323, 4.516, 11.288], [-2.674, 2.13, 11.574], [-3.998, -2.321, 11.426], [-5.515, 4.142, 11.511], [-8.807, -2.383, 11.698], [-7.507, -4.323, 12.553], [-8.867, 0.764, 12.52], [-5.056, 6.299, 12.715], [-3.171, 8.271, 12.618], [-9.121, 3.109, 13.171], [-5.794, -0.487, 13.517], [-4.064, 1.248, 13.539], [-7.088, 4.744, 13.523], [-6.587, 2.193, 13.655], [-1.925, 3.158, 13.611], [-3.536, -1.48, 13.71], [-4.473, 3.831, 13.669], [-1.514, 0.436, 13.737], [-2.63, 5.785, 13.765], [-5.551, -3.204, 13.826], [-7.966, -1.424, 13.766], [-7.042, 0.621, 15.76], [-9.548, 1.563, 15.674], [-8.486, -3.637, 15.842], [-7.554, 3.277, 15.853], [-3.55, 6.841, 15.936], [-5.52, 5.061, 15.831], [-8.002, -6.268, 15.884], [-5.037, 2.428, 15.89], [-2.007, -1.035, 15.942], [-2.494, 1.603, 15.915], [-4.019, -2.762, 16.025], [-6.015, -4.564, 16.004], [-3.007, 4.19, 15.947], [-4.484, -0.152, 16.027], [-6.529, -1.92, 16.019], [-1.052, 5.921, 16.074], [-7.535, -0.743, 18.295], [-3.529, 2.728, 18.236], [-8.54, 4.444, 18.302], [-4.526, 7.945, 18.306], [-8.048, 1.845, 18.128], [-4.029, 5.335, 18.214], [-7.035, -3.368, 18.262], [-3.005, 0.124, 18.244], [-2.021, 7.09, 18.231], [-6.041, 3.598, 18.175], [-0.996, 1.856, 18.208], [-5.025, -1.623, 18.29], [-2.501, 9.664, 18.188], [-6.528, 6.189, 18.268], [-1.506, 4.45, 18.244], [-5.54, 0.993, 18.229], [-5.536, -3.08, 20.558], [-1.5, 0.412, 20.522], [-6.55, 2.156, 20.495], [-2.526, 5.624, 20.496], [-6.039, -0.461, 20.556], [-2.015, 3.013, 20.536], [-7.039, 4.745, 20.604], [-3.016, 8.235, 20.557], [-8.043, -2.205, 20.561], [-4.025, 1.283, 20.525], [-9.04, 3.014, 20.582], [-5.032, 6.482, 20.56], [-8.55, 0.414, 20.54], [-4.533, 3.886, 20.52], [-7.532, -4.811, 20.597], [-3.517, -1.331, 20.568]]}, "structure_relaxed_in_r2scan": {"lattice_angstrom": [[-2.007, 10.427, 0.0], [-8.027, -6.951, 0.0], [-0.565, -2.491, 38.193]], "species": ["Hf", "Hf", "Hf", "Hf", "Rh", "Rh", "Rh", "Rh", "Rh", "Rh", "Rh", "Rh", "Rh", "Rh", "Rh", "Rh", "Hf", "Hf", "Hf", "Rh", "Rh", "Rh", "Rh", "Rh", "Rh", "Hf", "Rh", "Rh", "Rh", "Rh", "Rh", "Rh", "Ge", "Ge", "Ge", "Ge", "Ge", "Ge", "Ge", "Ge", "Ge", "Ge", "Ge", "Ge", "Ge", "Ge", "Ge", "Ge", "Ge", "Ge", "Ge", "Ge", "Ge", "Ge", "Ge", "Ge", "Ge", "Ge", "Ge", "Ge", "Ge", "Ge", "Ge", "Ge", "Ge", "Ge", "Ge", "Ge", "Ge", "Ge", "Ge", "Ge", "Ge", "Ge", "Ge", "Ge", "Ge", "Ge", "Ge", "Ge", "Ge", "Ge", "Ge", "Ge", "Ge", "Ge", "Ge", "Ge", "Ge", "Ge", "Ge", "Ge", "Ge", "Ge", "Ge", "Ge", "Ge", "Ge", "Ge", "Ge", "Ge", "Ge", "Ge", "Ge", "Ge", "Ge", "Ge", "Ge", "Ge", "Ge", "Ge", "Ge", "Ge", "Ge", "Ge", "Ge", "Ge", "Ge", "Ge", "Ge", "Ge", "Ge", "Ge", "Ge", "Rh", "Ge", "Ge", "Ge", "Rh", "Rh", "Ge", "Rh", "Ge", "Ge", "Ge", "Ge", "Ge", "Rh", "Ge", "Rh", "Rh", "Rh", "Ge", "Rh", "Rh", "Hf", "Rh", "Rh", "Rh", "Hf", "Hf", "Hf", "Rh", "Rh", "Hf", "Hf", "Rh", "Rh", "Hf", "Rh", "Rh", "Rh", "Rh", "Rh", "Rh", "Rh", "Hf", "Rh", "Rh", "Hf", "Hf", "Hf", "Hf", "Rh", "Rh", "Rh", "Rh", "Rh", "Rh", "Rh", "Rh", "Rh", "Rh", "Rh", "Rh", "Hf", "Hf", "Hf", "Hf", "Rh", "Rh", "Rh", "Rh", "Rh", "Rh", "Rh", "Rh", "Rh", "Rh", "Rh", "Rh"], "cartesian_positions_angstrom": [[-4.004, 2.333, -15.374], [-7.995, -1.163, -15.292], [-5.037, 7.521, -15.305], [-9.029, 4.097, -15.284], [-2.999, 9.27, -15.377], [-2.5, 6.677, -15.388], [-8.535, 1.459, -15.375], [-6.532, 3.212, -15.363], [-1.98, 4.064, -15.378], [-6.008, 0.575, -15.344], [-1.491, 1.467, -15.368], [-3.518, -0.298, -15.36], [-4.531, 4.934, -15.374], [-7.541, -3.748, -15.218], [-5.5, -2.011, -15.221], [-7.017, 5.78, -15.216], [-2.004, 0.005, -13.204], [-7.022, 1.749, -13.197], [-3.007, 5.214, -13.218], [-5.048, 3.484, -13.081], [-4.494, 0.843, -13.074], [-2.48, 2.641, -13.088], [-3.5, 7.801, -13.058], [-9.554, 2.611, -13.046], [-9.016, 0.026, -13.053], [-6.016, -3.472, -13.009], [-8.1, -5.166, -12.722], [-6.443, -0.814, -12.724], [-5.512, 5.999, -12.737], [-8.531, -2.542, -12.713], [-3.95, -1.753, -12.699], [-7.568, 4.314, -12.697], [-2.012, 8.11, -11.17], [-4.003, 2.329, -11.191], [-8.031, -0.858, -10.981], [-9.281, 3.909, -10.977], [-4.755, 7.378, -10.981], [-1.317, 3.041, -10.96], [-4.746, -0.373, -10.955], [-5.97, 4.307, -10.956], [-6.024, -3.474, -8.998], [-8.05, -0.141, -8.578], [-7.895, -6.903, -8.579], [-4.122, 7.041, -8.58], [-1.922, 3.444, -8.575], [-4.087, -0.055, -8.575], [-6.034, 3.571, -8.575], [-2.004, 8.108, -7.843], [-2.002, 1.11, -7.826], [-3.972, 4.658, -7.822], [-6.06, 1.182, -7.825], [-7.986, 4.805, -7.737], [-7.896, -2.439, -7.736], [-4.18, -2.37, -7.739], [-8.027, -2.317, -5.325], [-2.007, 8.11, -5.325], [-6.02, 1.158, -5.325], [-8.027, 4.634, -5.325], [-2.007, 1.158, -5.325], [-4.013, 4.634, -5.325], [-4.013, -2.317, -5.325], [-6.02, -1.158, -4.506], [-8.027, 2.317, -4.506], [-4.013, 2.317, -4.506], [-6.02, 5.793, -4.506], [-8.027, -4.634, -4.506], [-2.007, 5.793, -4.506], [-2.007, -1.158, -4.506], [-6.02, -1.158, -2.048], [-8.027, 2.317, -2.048], [-4.013, 2.317, -2.048], [-6.02, 5.793, -2.048], [-8.027, -4.634, -2.048], [-2.007, 5.793, -2.048], [-2.007, -1.158, -2.048], [-4.013, 0.0, -1.229], [-6.02, 3.476, -1.229], [-2.007, 3.476, -1.229], [-4.013, 6.951, -1.229], [-6.02, -3.476, -1.229], [-8.027, 0.0, -1.229], [-2.007, 10.427, -1.229], [-4.013, 0.0, 1.229], [-6.02, 3.476, 1.229], [-2.007, 3.476, 1.229], [-4.013, 6.951, 1.229], [-6.02, -3.476, 1.229], [-8.027, 0.0, 1.229], [0.0, 0.0, 1.229], [-2.007, 1.158, 2.048], [-4.013, 4.634, 2.048], [-8.027, -2.317, 2.048], [-2.007, 8.11, 2.048], [-4.013, -2.317, 2.048], [-6.02, 1.158, 2.048], [-8.027, 4.634, 2.048], [-2.007, 1.158, 4.506], [-4.013, 4.634, 4.506], [-8.027, -2.317, 4.506], [-2.007, 8.11, 4.506], [-4.013, -2.317, 4.506], [-6.02, 1.158, 4.506], [-8.027, 4.634, 4.506], [-8.027, -4.634, 5.325], [-2.007, 5.793, 5.325], [-6.02, -1.158, 5.325], [-8.027, 2.317, 5.325], [-2.007, -1.158, 5.325], [-4.013, 2.317, 5.325], [-6.02, 5.793, 5.325], [-1.966, -1.152, 7.74], [-5.922, -1.112, 7.766], [-3.957, 2.294, 7.791], [-1.929, 5.774, 7.773], [-6.03, 5.734, 7.82], [-8.032, 2.199, 7.817], [-8.164, -4.586, 7.863], [-6.06, -3.468, 8.475], [-3.969, 6.955, 8.463], [-6.013, 3.365, 8.561], [-9.994, 3.449, 8.588], [-3.873, -0.01, 8.717], [-2.161, 3.585, 8.891], [-7.933, -0.1, 8.768], [-7.023, 2.448, 10.643], [-6.412, -2.902, 10.82], [-3.559, 6.657, 10.839], [-2.613, 10.117, 10.997], [-3.101, -0.089, 11.148], [-3.013, 4.358, 11.316], [-5.222, 0.964, 11.079], [-7.291, -0.433, 11.096], [-8.188, 4.444, 11.31], [-2.074, 2.103, 11.344], [-3.992, -2.338, 11.337], [-5.471, 4.132, 11.487], [-8.639, -2.346, 12.056], [-7.637, -4.571, 12.477], [-8.886, 0.875, 12.332], [-5.08, 6.35, 12.793], [-3.182, 8.315, 12.568], [-9.122, 3.114, 13.234], [-5.638, -0.526, 13.16], [-4.07, 1.252, 13.499], [-7.115, 4.763, 13.532], [-6.642, 2.034, 13.703], [-2.04, 3.1, 13.607], [-3.517, -1.51, 13.65], [-4.548, 3.826, 13.655], [-1.539, 0.438, 13.725], [-2.597, 5.812, 13.71], [-5.728, -3.159, 13.75], [-7.883, -0.799, 13.864], [-7.09, 0.68, 15.994], [-9.589, 1.57, 15.664], [-8.554, -3.622, 15.804], [-7.612, 3.308, 15.807], [-3.619, 6.87, 15.864], [-5.562, 5.071, 15.823], [-8.039, -6.249, 15.889], [-5.088, 2.452, 15.89], [-2.063, -1.033, 15.925], [-2.543, 1.614, 15.889], [-4.09, -2.761, 15.932], [-6.084, -4.546, 15.941], [-3.046, 4.209, 15.909], [-4.538, -0.134, 15.923], [-6.6, -1.874, 15.974], [-1.098, 5.935, 16.064], [-7.585, -0.738, 18.347], [-3.567, 2.744, 18.236], [-8.581, 4.465, 18.317], [-4.579, 7.959, 18.292], [-8.096, 1.875, 18.174], [-4.072, 5.352, 18.177], [-7.078, -3.353, 18.218], [-3.058, 0.139, 18.211], [-2.069, 7.106, 18.207], [-6.082, 3.618, 18.166], [-1.042, 1.879, 18.18], [-5.07, -1.603, 18.242], [-2.548, 9.683, 18.175], [-6.578, 6.207, 18.23], [-1.552, 4.462, 18.226], [-5.571, 1.01, 18.229], [-5.58, -3.072, 20.509], [-1.541, 0.424, 20.482], [-6.59, 2.172, 20.485], [-2.568, 5.638, 20.472], [-6.072, -0.447, 20.558], [-2.053, 3.027, 20.536], [-7.082, 4.757, 20.6], [-3.061, 8.246, 20.541], [-8.086, -2.201, 20.562], [-4.065, 1.292, 20.525], [-9.088, 3.026, 20.603], [-5.077, 6.492, 20.541], [-8.598, 0.433, 20.556], [-4.576, 3.899, 20.516], [-7.579, -4.799, 20.605], [-3.563, -1.318, 20.542]]}}, {"contact_face": "(111)", "contact_strains_percent": [-4.1, -4.1], "area_angstrom2": 97.6, "formula": "Ge100Hf24Rh70", "electron_barrier_eV": 0.64, "hole_barrier_eV": 0.01, "interface_energy_J_per_m2": 0.48, "rough_electron_barriers_at_the_semiconductors_upper_and_lower_faces_from_the_field_in_its_middle_eV": [0.55, 0.73], "depth_of_the_deepest_atom_whose_bonding_differs_from_the_bulks_angstrom": 4.1, "k_mesh": [4, 4, 1], "largest_force_eV_per_angstrom": 0.089, "relaxation_settled": true, "thickest_mixed_layer_angstrom": 2.4, "contact_atoms": 94, "contact_atoms_over_3.6_angstrom_from_the_semiconductors": 56, "structure_from_the_learned_potential": {"lattice_angstrom": [[-2.007, 10.427, 0.0], [-8.027, -6.951, 0.0], [3.802, 5.663, 37.257]], "species": ["Hf", "Hf", "Hf", "Hf", "Rh", "Rh", "Rh", "Rh", "Rh", "Rh", "Rh", "Rh", "Rh", "Rh", "Rh", "Rh", "Ge", "Hf", "Rh", "Hf", "Rh", "Hf", "Rh", "Rh", "Rh", "Rh", "Rh", "Rh", "Rh", "Rh", "Ge", "Ge", "Ge", "Ge", "Ge", "Ge", "Ge", "Rh", "Ge", "Ge", "Ge", "Ge", "Ge", "Ge", "Ge", "Ge", "Ge", "Ge", "Ge", "Ge", "Ge", "Ge", "Ge", "Ge", "Ge", "Ge", "Ge", "Ge", "Ge", "Ge", "Ge", "Ge", "Ge", "Ge", "Ge", "Ge", "Ge", "Ge", "Ge", "Ge", "Ge", "Ge", "Ge", "Ge", "Ge", "Ge", "Ge", "Ge", "Ge", "Ge", "Ge", "Ge", "Ge", "Ge", "Ge", "Ge", "Ge", "Ge", "Ge", "Ge", "Ge", "Ge", "Ge", "Ge", "Ge", "Ge", "Ge", "Ge", "Ge", "Ge", "Ge", "Ge", "Ge", "Ge", "Ge", "Ge", "Ge", "Ge", "Ge", "Ge", "Ge", "Ge", "Ge", "Ge", "Ge", "Ge", "Ge", "Ge", "Ge", "Ge", "Ge", "Ge", "Ge", "Hf", "Ge", "Ge", "Ge", "Ge", "Ge", "Ge", "Rh", "Rh", "Rh", "Rh", "Rh", "Rh", "Rh", "Rh", "Rh", "Hf", "Rh", "Hf", "Hf", "Rh", "Hf", "Ge", "Rh", "Rh", "Rh", "Rh", "Hf", "Rh", "Rh", "Rh", "Rh", "Rh", "Rh", "Rh", "Rh", "Hf", "Hf", "Hf", "Hf", "Hf", "Hf", "Hf", "Rh", "Rh", "Rh", "Rh", "Rh", "Rh", "Rh", "Rh", "Rh", "Rh", "Rh", "Rh", "Hf", "Hf", "Hf", "Hf", "Rh", "Rh", "Rh", "Rh", "Rh", "Rh", "Rh", "Rh", "Rh", "Rh", "Rh", "Rh"], "cartesian_positions_angstrom": [[-1.056, 2.915, -15.009], [-6.045, 4.606, -15.115], [-5.021, -0.556, -15.014], [-2.049, 8.129, -15.08], [-5.518, 2.031, -15.089], [-3.546, 3.747, -15.081], [-1.53, 5.503, -15.008], [-3.044, 1.18, -15.072], [-7.535, 0.296, -15.027], [-8.555, 5.514, -15.015], [-8.049, 2.889, -15.04], [-7.047, -2.303, -14.997], [-6.549, 7.233, -15.008], [-2.546, 10.746, -14.985], [-4.036, 6.357, -15.031], [-4.556, 8.99, -14.968], [-6.087, -3.404, -12.993], [-6.857, 1.752, -12.85], [-9.036, 0.027, -12.805], [-3.067, 5.038, -12.839], [-7.527, 4.28, -12.763], [-2.133, 0.139, -12.816], [-4.016, 2.298, -12.707], [-8.524, -2.53, -12.54], [-5.514, 5.94, -12.775], [-6.477, -0.835, -12.617], [-8.039, -5.121, -12.644], [-9.565, 2.669, -12.701], [-4.044, -1.832, -12.578], [-3.578, 7.784, -12.698], [-1.899, 2.818, -11.373], [-5.537, 3.879, -11.373], [-4.629, 0.206, -11.363], [-10.084, 1.194, -10.9], [-8.047, -0.827, -10.824], [-9.083, 4.175, -10.795], [-5.084, 7.222, -10.793], [-7.435, 6.153, -10.852], [-2.009, 3.408, -8.827], [-5.983, 3.545, -8.818], [-6.023, -3.444, -8.691], [-4.07, 0.028, -8.815], [-8.008, -0.082, -8.487], [-9.936, 3.562, -8.541], [-4.126, 6.988, -8.523], [-8.059, -2.429, -7.779], [-5.988, 1.219, -7.839], [-7.919, 4.716, -7.738], [-2.046, 1.156, -7.842], [-3.991, 4.601, -7.838], [-4.116, -2.226, -7.743], [-2.018, 8.13, -7.855], [-8.027, -2.317, -5.325], [-2.007, 8.11, -5.325], [-6.02, 1.158, -5.325], [-8.027, 4.634, -5.325], [-2.007, 1.158, -5.325], [-4.013, 4.634, -5.325], [-4.013, -2.317, -5.325], [-6.02, -1.158, -4.506], [-8.027, 2.317, -4.506], [-4.013, 2.317, -4.506], [-6.02, 5.793, -4.506], [-8.027, -4.634, -4.506], [-2.007, 5.793, -4.506], [-2.007, -1.158, -4.506], [-6.02, -1.158, -2.048], [-8.027, 2.317, -2.048], [-4.013, 2.317, -2.048], [-6.02, 5.793, -2.048], [-8.027, -4.634, -2.048], [-2.007, 5.793, -2.048], [-2.007, -1.158, -2.048], [-4.013, 0.0, -1.229], [-6.02, 3.476, -1.229], [-2.007, 3.476, -1.229], [-4.013, 6.951, -1.229], [-6.02, -3.476, -1.229], [-8.027, 0.0, -1.229], [-2.007, 10.427, -1.229], [-4.013, 0.0, 1.229], [-6.02, 3.476, 1.229], [-2.007, 3.476, 1.229], [-4.013, 6.951, 1.229], [-6.02, -3.476, 1.229], [-8.027, 0.0, 1.229], [0.0, 0.0, 1.229], [-2.007, 1.158, 2.048], [-4.013, 4.634, 2.048], [-8.027, -2.317, 2.048], [-2.007, 8.11, 2.048], [-4.013, -2.317, 2.048], [-6.02, 1.158, 2.048], [-8.027, 4.634, 2.048], [-2.007, 1.158, 4.506], [-4.013, 4.634, 4.506], [-8.027, -2.317, 4.506], [-2.007, 8.11, 4.506], [-4.013, -2.317, 4.506], [-6.02, 1.158, 4.506], [-8.027, 4.634, 4.506], [-8.027, -4.634, 5.325], [-2.007, 5.793, 5.325], [-6.02, -1.158, 5.325], [-8.027, 2.317, 5.325], [-2.007, -1.158, 5.325], [-4.013, 2.317, 5.325], [-6.02, 5.793, 5.325], [-1.943, 5.726, 7.754], [-2.057, -1.139, 7.76], [-8.034, 2.257, 7.789], [-6.024, 5.821, 7.793], [-5.984, -1.139, 7.795], [-4.017, 2.338, 7.822], [-7.999, -4.593, 7.824], [-3.926, 6.955, 8.522], [-0.014, -0.015, 8.502], [-6.101, 3.499, 8.671], [-5.982, -3.467, 8.799], [-8.049, -0.044, 8.787], [-1.948, 3.444, 8.874], [-3.937, 0.055, 8.895], [-2.566, 1.576, 10.681], [-6.127, -1.204, 10.704], [-0.921, 5.194, 10.776], [-3.502, 7.242, 10.925], [-0.126, -0.143, 10.92], [-5.49, 1.508, 11.01], [-7.057, 3.875, 10.98], [-4.372, -3.422, 11.061], [-2.28, 6.041, 12.641], [-1.224, 1.124, 12.686], [-2.757, 8.765, 12.665], [-3.744, 1.965, 12.741], [-4.741, 7.109, 12.99], [-8.718, 3.6, 12.81], [-7.771, -1.695, 12.918], [-6.755, 5.359, 12.835], [-5.779, 0.107, 12.996], [-8.304, 0.951, 13.033], [-6.29, 2.738, 12.993], [-3.224, -0.687, 13.063], [-7.177, -4.231, 13.065], [-5.263, -2.406, 13.027], [-4.338, 4.507, 13.119], [-1.797, 3.497, 13.173], [-1.765, 7.683, 15.184], [-2.73, 0.765, 15.21], [-2.241, -1.864, 15.252], [-3.754, 5.953, 15.281], [-0.245, -0.133, 15.18], [-0.721, 2.489, 15.266], [-6.254, -5.365, 15.252], [-7.262, -0.136, 15.278], [-3.245, 3.36, 15.293], [-7.772, 2.453, 15.245], [-6.752, -2.747, 15.31], [-5.768, 4.198, 15.307], [-4.737, -0.994, 15.311], [-5.238, 1.603, 15.318], [-4.256, -3.614, 15.338], [-1.234, 5.126, 15.386], [-6.254, -1.288, 17.628], [-2.243, 2.189, 17.625], [-7.266, 3.92, 17.611], [-3.249, 7.402, 17.594], [-6.756, 1.319, 17.573], [-2.747, 4.792, 17.617], [-5.756, -3.902, 17.614], [-1.739, -0.414, 17.549], [-4.751, 3.054, 17.615], [-8.765, -0.417, 17.592], [-3.743, -2.157, 17.607], [-7.764, -5.64, 17.565], [-4.24, 0.452, 17.606], [-8.262, -3.034, 17.62], [-5.252, 5.657, 17.602], [-9.275, 2.19, 17.527], [-7.261, -4.184, 19.913], [-3.246, -0.704, 19.902], [-8.265, 1.038, 19.819], [-4.251, 4.505, 19.91], [-7.765, -1.575, 19.92], [-3.751, 1.903, 19.943], [-8.765, 3.636, 19.87], [-4.747, 7.107, 19.909], [-5.751, 0.167, 19.916], [-1.742, 3.638, 19.947], [-6.755, 5.366, 19.918], [-2.75, 8.846, 19.861], [-5.258, -2.439, 19.935], [-1.242, 1.032, 19.903], [-6.253, 2.765, 19.911], [-2.242, 6.239, 19.908]]}, "structure_relaxed_in_r2scan": {"lattice_angstrom": [[-2.007, 10.427, 0.0], [-8.027, -6.951, 0.0], [3.81, 5.661, 37.267]], "species": ["Hf", "Hf", "Hf", "Hf", "Rh", "Rh", "Rh", "Rh", "Rh", "Rh", "Rh", "Rh", "Rh", "Rh", "Rh", "Rh", "Ge", "Hf", "Rh", "Hf", "Rh", "Hf", "Rh", "Rh", "Rh", "Rh", "Rh", "Rh", "Rh", "Rh", "Ge", "Ge", "Ge", "Ge", "Ge", "Ge", "Ge", "Rh", "Ge", "Ge", "Ge", "Ge", "Ge", "Ge", "Ge", "Ge", "Ge", "Ge", "Ge", "Ge", "Ge", "Ge", "Ge", "Ge", "Ge", "Ge", "Ge", "Ge", "Ge", "Ge", "Ge", "Ge", "Ge", "Ge", "Ge", "Ge", "Ge", "Ge", "Ge", "Ge", "Ge", "Ge", "Ge", "Ge", "Ge", "Ge", "Ge", "Ge", "Ge", "Ge", "Ge", "Ge", "Ge", "Ge", "Ge", "Ge", "Ge", "Ge", "Ge", "Ge", "Ge", "Ge", "Ge", "Ge", "Ge", "Ge", "Ge", "Ge", "Ge", "Ge", "Ge", "Ge", "Ge", "Ge", "Ge", "Ge", "Ge", "Ge", "Ge", "Ge", "Ge", "Ge", "Ge", "Ge", "Ge", "Ge", "Ge", "Ge", "Ge", "Ge", "Ge", "Ge", "Ge", "Hf", "Ge", "Ge", "Ge", "Ge", "Ge", "Ge", "Rh", "Rh", "Rh", "Rh", "Rh", "Rh", "Rh", "Rh", "Rh", "Hf", "Rh", "Hf", "Hf", "Rh", "Hf", "Ge", "Rh", "Rh", "Rh", "Rh", "Hf", "Rh", "Rh", "Rh", "Rh", "Rh", "Rh", "Rh", "Rh", "Hf", "Hf", "Hf", "Hf", "Hf", "Hf", "Hf", "Rh", "Rh", "Rh", "Rh", "Rh", "Rh", "Rh", "Rh", "Rh", "Rh", "Rh", "Rh", "Hf", "Hf", "Hf", "Hf", "Rh", "Rh", "Rh", "Rh", "Rh", "Rh", "Rh", "Rh", "Rh", "Rh", "Rh", "Rh"], "cartesian_positions_angstrom": [[-1.047, 2.914, -15.039], [-6.042, 4.608, -15.098], [-5.032, -0.565, -15.035], [-2.046, 8.133, -15.053], [-5.503, 2.031, -15.085], [-3.543, 3.739, -15.075], [-1.523, 5.506, -14.978], [-3.052, 1.183, -15.06], [-7.537, 0.299, -15.002], [-8.556, 5.514, -15.024], [-8.043, 2.894, -15.012], [-7.057, -2.289, -15.035], [-6.543, 7.236, -15.02], [-2.544, 10.755, -14.962], [-4.036, 6.351, -15.012], [-4.56, 8.991, -14.953], [-6.106, -3.367, -13.069], [-6.807, 1.772, -12.836], [-9.021, 0.029, -12.77], [-3.079, 5.004, -12.82], [-7.536, 4.286, -12.732], [-2.149, 0.162, -12.805], [-4.007, 2.311, -12.729], [-8.543, -2.541, -12.494], [-5.52, 5.933, -12.756], [-6.447, -0.81, -12.587], [-8.075, -5.104, -12.627], [-9.564, 2.682, -12.685], [-4.032, -1.805, -12.56], [-3.579, 7.776, -12.698], [-1.93, 2.812, -11.312], [-5.539, 3.882, -11.331], [-4.613, 0.236, -11.322], [-10.076, 1.189, -10.928], [-8.016, -0.854, -10.797], [-9.091, 4.246, -10.766], [-5.154, 7.223, -10.764], [-7.536, 6.295, -10.906], [-2.015, 3.404, -8.804], [-5.979, 3.527, -8.803], [-6.013, -3.458, -8.652], [-4.067, 0.034, -8.802], [-8.003, -0.089, -8.458], [-9.938, 3.576, -8.513], [-4.132, 6.969, -8.516], [-8.056, -2.444, -7.778], [-5.984, 1.216, -7.836], [-7.906, 4.699, -7.736], [-2.046, 1.154, -7.834], [-3.989, 4.589, -7.834], [-4.106, -2.224, -7.748], [-2.021, 8.124, -7.877], [-8.027, -2.317, -5.325], [-2.007, 8.11, -5.325], [-6.02, 1.158, -5.325], [-8.027, 4.634, -5.325], [-2.007, 1.158, -5.325], [-4.013, 4.634, -5.325], [-4.013, -2.317, -5.325], [-6.02, -1.158, -4.506], [-8.027, 2.317, -4.506], [-4.013, 2.317, -4.506], [-6.02, 5.793, -4.506], [-8.027, -4.634, -4.506], [-2.007, 5.793, -4.506], [-2.007, -1.158, -4.506], [-6.02, -1.158, -2.048], [-8.027, 2.317, -2.048], [-4.013, 2.317, -2.048], [-6.02, 5.793, -2.048], [-8.027, -4.634, -2.048], [-2.007, 5.793, -2.048], [-2.007, -1.158, -2.048], [-4.013, 0.0, -1.229], [-6.02, 3.476, -1.229], [-2.007, 3.476, -1.229], [-4.013, 6.951, -1.229], [-6.02, -3.476, -1.229], [-8.027, 0.0, -1.229], [-2.007, 10.427, -1.229], [-4.013, 0.0, 1.229], [-6.02, 3.476, 1.229], [-2.007, 3.476, 1.229], [-4.013, 6.951, 1.229], [-6.02, -3.476, 1.229], [-8.027, 0.0, 1.229], [0.0, 0.0, 1.229], [-2.007, 1.158, 2.048], [-4.013, 4.634, 2.048], [-8.027, -2.317, 2.048], [-2.007, 8.11, 2.048], [-4.013, -2.317, 2.048], [-6.02, 1.158, 2.048], [-8.027, 4.634, 2.048], [-2.007, 1.158, 4.506], [-4.013, 4.634, 4.506], [-8.027, -2.317, 4.506], [-2.007, 8.11, 4.506], [-4.013, -2.317, 4.506], [-6.02, 1.158, 4.506], [-8.027, 4.634, 4.506], [-8.027, -4.634, 5.325], [-2.007, 5.793, 5.325], [-6.02, -1.158, 5.325], [-8.027, 2.317, 5.325], [-2.007, -1.158, 5.325], [-4.013, 2.317, 5.325], [-6.02, 5.793, 5.325], [-1.954, 5.741, 7.754], [-2.083, -1.11, 7.76], [-8.044, 2.259, 7.784], [-6.035, 5.86, 7.78], [-5.976, -1.122, 7.776], [-4.039, 2.342, 7.83], [-8.007, -4.574, 7.824], [-3.942, 6.982, 8.508], [-0.021, -0.002, 8.486], [-6.114, 3.529, 8.614], [-5.972, -3.431, 8.763], [-8.02, -0.058, 8.756], [-1.961, 3.457, 8.856], [-3.976, 0.068, 8.899], [-2.522, 1.562, 10.696], [-6.154, -1.216, 10.699], [-0.921, 5.224, 10.754], [-3.536, 7.253, 10.913], [-0.148, -0.131, 10.907], [-5.442, 1.477, 11.064], [-6.963, 3.812, 10.964], [-4.37, -3.39, 11.059], [-2.28, 6.045, 12.599], [-1.207, 1.101, 12.735], [-2.756, 8.77, 12.651], [-3.72, 1.948, 12.78], [-4.732, 7.082, 13.009], [-8.705, 3.587, 12.744], [-7.777, -1.72, 12.886], [-6.734, 5.352, 12.783], [-5.784, 0.085, 12.991], [-8.312, 0.936, 13.055], [-6.273, 2.733, 13.029], [-3.228, -0.717, 13.064], [-7.166, -4.252, 13.093], [-5.268, -2.427, 13.045], [-4.314, 4.492, 13.144], [-1.771, 3.5, 13.135], [-1.778, 7.671, 15.195], [-2.726, 0.756, 15.207], [-2.237, -1.883, 15.253], [-3.748, 5.948, 15.303], [-0.233, -0.148, 15.175], [-0.733, 2.466, 15.29], [-6.239, -5.392, 15.256], [-7.256, -0.158, 15.282], [-3.224, 3.338, 15.311], [-7.766, 2.442, 15.257], [-6.747, -2.762, 15.332], [-5.76, 4.18, 15.324], [-4.736, -1.008, 15.332], [-5.232, 1.586, 15.318], [-4.252, -3.631, 15.33], [-1.223, 5.119, 15.384], [-6.25, -1.294, 17.642], [-2.237, 2.177, 17.635], [-7.259, 3.916, 17.622], [-3.241, 7.4, 17.615], [-6.752, 1.313, 17.576], [-2.743, 4.787, 17.625], [-5.75, -3.904, 17.626], [-1.734, -0.421, 17.56], [-4.744, 3.049, 17.623], [-8.763, -0.419, 17.597], [-3.738, -2.162, 17.62], [-7.76, -5.64, 17.577], [-4.237, 0.445, 17.608], [-8.259, -3.04, 17.622], [-5.247, 5.656, 17.615], [-9.269, 2.19, 17.538], [-7.251, -4.187, 19.93], [-3.241, -0.709, 19.919], [-8.258, 1.03, 19.812], [-4.25, 4.506, 19.914], [-7.752, -1.58, 19.933], [-3.74, 1.9, 19.943], [-8.758, 3.635, 19.882], [-4.744, 7.11, 19.939], [-5.745, 0.166, 19.922], [-1.736, 3.636, 19.939], [-6.75, 5.372, 19.947], [-2.749, 8.845, 19.88], [-5.249, -2.44, 19.969], [-1.236, 1.03, 19.918], [-6.254, 2.769, 19.918], [-2.24, 6.24, 19.915]]}}], "notes_on_the_results": {"notes": ["at hole barriers under 0.02 eV the Fermi level is inside r²SCAN's own valence band, whose holes may hold the barrier up", "in all of its cells the two crystals have mixed, so the interface isn't abrupt: the barrier there is that of the mixed layer found, and not of the contact's own crystal and face, and the interface energy includes the heat of that reaction, as far as this thin cell and short search let it go", "the search could add or remove atoms at the chemical potentials given, as if from a reservoir, and the interface energy includes what that gained; had the two crystals been their only source, with pure elements left over, the same cells would give 0.54 J/m², or less if those elements reacted in turn"]}, "run_times": ["structure search with the learned potential PET-MAD, 2 runs (194 to 201 atoms): 1,285 to 1,416 s each on 16 vCPUs (AMD EPYC).", "r²SCAN relaxation in our DFT code, 2 runs (194 to 201 atoms): 342 to 681 s each on 60 vCPUs (AMD EPYC).", "r²SCAN single point in our DFT code (201 atoms): 1,106 s on 60 vCPUs (AMD EPYC).", "r²SCAN single point in our DFT code (194 atoms): 563 s on 60 vCPUs (AMD EPYC)."]}